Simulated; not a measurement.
{"formula": "HoMnTeO6", "space_group": "C2/c", "property": "relaxed structure and formation energy", "method": {"name": "r²SCAN+U (U = 1.7 eV on Mn)", "program": "our DFT code", "known_error": "On oxides and halides with a U in our tests, it missed measured formation enthalpies by 0.03 eV per atom and volumes by 1% on average. Its competing phases and elements may have used any of our builds. Put on one zero, their energies agreed within 0.13 meV per atom in nine of ten, but about one magnetic run in fifty ended in another state."}, "notes": ["A learned potential took the relaxation's first steps, and DFT finished it. No distortion of lower symmetry was looked for, except any that an order of spins or orbitals brings, so the crystal may be unstable against one.", "The values with spin–orbit coupling rest on a further run, with no atom moved and the spins started along c. All the others leave it out. In our tests on six compounds, our DFT code and VASP differed by 0.01 eV per atom on average in the coupling's effect on the formation energy.", "The hull is built from a list of measured and predicted phases of these elements, in the same method. Most of those were relaxed by a learned potential and then loosely by DFT, which in a few left the potential's cell as it was.", "The energies of the metals with a U, and of O₂, F₂ and Cl₂, each have a shift that is fitted to measured formation enthalpies.", "A label such as O1 counts that element's sites, in the structure's order.", "Our list of phases has no other structure of this formula, so none was compared.", "Ho is calculated as trivalent, with its 4f electrons held in the core, so their moment and levels are left out. Its PAW file is pslibrary's, regenerated with an added f projector that was set by agreement with VASP.", "Holding 4f in the core leaves false steps in formation energy from one lanthanide to the next. In our tests against measurement, and relative to La₂O₃, the sesquioxides in plain r²SCAN are bound too weakly by 0.4 eV for each Pr, 0.25 for Nd and 0.1 for Sm, and too strongly by up to 0.1 for Tb to Er and 0.2 for Tm. Gd's and Lu's, with 4f in the valence, are 0.15 and 0.2 too weak on that scale. The steps are smaller in alloys. The energy above the hull mostly cancels these steps. A frozen 4f shell overstates the lanthanides' contraction. In our r²SCAN tests against measured cells, insulators' volumes were typically 2% too large with Pr or Nd and 1 to 2% too small with Dy to Tm, against 0.5% too large with Y, La or Lu.", "Its gap is called direct or indirect in the zone of the magnetic cell, which is twice as large as the crystal's primitive cell and folds its bands.", "In our tests on oxides, the gap in r²SCAN with a U missed measured ones by 0.5 eV on average, and was about as often too wide as too narrow.", "Its values with spin–orbit coupling are our DFT code's without it, plus the changes that VASP finds in r²SCAN+U, since our DFT code can't add it with our PAW files that hold 4f electrons in the core.", "r²SCAN+U can choose the wrong magnetic order, or give one to a crystal that really has none.", "With a U, an order of the d orbitals can distort a crystal far more than it really does."], "caution": "Some of these results are doubtful; see the notes after them.", "structure": {"cell": {"a": 5.273, "b": 8.725, "c": 9.642, "beta": 91.5}, "sites": [["Ho", "4a", 0, 0, 0], ["Mn", "4e", 0, 0.3291, 0.25], ["Te", "4e", 0, 0.6664, 0.25], ["O", "8f", 0.1375, 0.4977, 0.36], ["O", "8f", 0.1562, 0.1877, 0.8685], ["O", "8f", 0.1885, 0.1729, 0.3549]], "relaxed_in": "r²SCAN+U (U = 1.7 eV on Mn)", "before_relaxation": {"source": "a calculated one from the Open Quantum Materials Database", "space_group": "P-31c", "cell": {"a": 5.165, "c": 9.564}, "sites": [["Ho", "2b", 0, 0, 0], ["Mn", "2c", "1/3", "2/3", 0.25], ["Te", "2d", "2/3", "1/3", 0.25], ["O", "12i", 0.0133, 0.3658, 0.6366]]}}, "values": {"formation_energy_eV_per_atom": -2.293, "energy_above_hull_meV_per_atom": 2, "band_gap_eV": 1.61, "gap_is_direct": false, "least_direct_gap_eV": 1.63, "density_g_per_cm3": 6.64, "volume_Å3_per_atom": 12.32, "magnetic_order_without_4f_moments": "antiferromagnetic", "kind_of_order_is_decided_in_this_method": true, "net_moment_without_4f_moments_μB_per_formula_unit": 0.0, "formation_energy_with_spin_orbit_eV_per_atom": -2.282, "band_gap_with_spin_orbit_eV": 1.6, "dimensions_of_bonding": 3, "is_polar": false, "nearest_neighbours_Å": {"Te–O": 1.89, "Mn–O": 1.94, "Ho–O": 2.24}, "neighbours": {"Ho": "6 O (2 at 2.24, 2 at 2.30 and 2 at 2.31 Å) [HoO₆ octahedron]", "Mn": "6 O (2 at 1.94, 2 at 1.95 and 2 at 2.17 Å) [MnO₆ octahedron, uneven bonds, angles 79 to 96°]", "Te": "6 O (2 at 1.89, 2 at 1.94 and 2 at 1.95 Å) [TeO₆ octahedron, angles 82 to 95°]", "O1": "1 Mn at 1.94 Å, 1 Te at 1.94 Å (Mn–O–Te 98°) and 1 Ho at 2.31 Å", "O2": "1 Te at 1.89 Å, 1 Mn at 2.17 Å and 1 Ho at 2.24 Å", "O3": "1 Te at 1.95 Å, 1 Mn at 1.95 Å (Te–O–Mn 100°) and 1 Ho at 2.30 Å"}, "shortest_distances_of_other_pairs_Å": {"Ho–Mn": 3.75}, "lowest_mixture_of_other_formulas": [{"formula": "Ho2TeO6", "space_group": "P2_12_12_1", "share_of_atoms": 0.5, "formation_energy_eV_per_atom": -2.924, "structure_is_from": "the Materials Project"}, {"formula": "Mn2TeO6", "space_group": "P312", "share_of_atoms": 0.5, "formation_energy_eV_per_atom": -1.665, "structure_is_from": "our own calculations"}], "energy_above_that_mixture_meV_per_atom": 2}, "notes_on_the_results": {"notes": ["The crystal's relaxation began in space group P-31c with 18 atoms in the primitive cell, and didn't keep that symmetry.", "Through its 6 O, Ho shares corners with 6 Mn and 6 Te. Through its 6 O, Mn shares edges with 3 Te, and corners with 6 Ho. Through its 6 O, Te shares edges with 3 Mn, and corners with 6 Ho.", "The formation energy is relative to hcp Ho (taken without spin, though weak 5d moments would lower that metal by about 20 meV per atom in r²SCAN with 4f frozen), Mn's fitted energy, trigonal Te and O₂'s fitted energy.", "Occupations of the d shells' natural orbitals, out of 1 for each spin, with U = 1.7 eV on Mn: Mn, majority 1.00 × 2, 0.99 × 2, 0.44 and minority 0.25, 0.16, 0.08, 0.06 × 2.", "The electrons with a U may settle in several states, and this is the lowest that a search found in this cell. The orbitals with a U have less symmetry than the starting structure, and the atoms were free to follow.", "In VASP's r²SCAN+U, the gap with spin–orbit coupling is 1.71 eV, against 1.71 eV without it. VASP's runs for spin–orbit coupling didn't start from its filling of the orbitals, and with a U they may have ended in others."]}, "run_times": {"relaxation_and_ground_state": ["The learned potential PET-OMat, first guess at the structure, which DFT may not use (18 atoms): 14 s on 4 vCPUs (AMD EPYC).", "Our DFT code, r²SCAN+U single point (18 atoms, 48 k-points, spin-polarised): 26 s on 4 vCPUs (Intel Xeon).", "Our DFT code, r²SCAN+U search for the lowest filling of the orbitals, 3 runs (spin-polarised, light settings): from 24 s to 2.7 min (both of those: 18 atoms, 12 k-points) on 4 vCPUs (Intel Xeon), summing to 3.7 min.", "Our DFT code, r²SCAN+U single point, 14 runs (spin-polarised): from 16 s (18 atoms, 48 k-points) to 50 s (36 atoms, 12 k-points, light settings) on 4 vCPUs (Intel Xeon), summing to 7.4 min.", "Our DFT code, r²SCAN+U single point, 11 runs (spin-polarised): from 14 s (18 atoms, 72 k-points, light settings) to 1.9 min (36 atoms, 90 k-points) on 16 vCPUs (Intel Xeon), summing to 8.5 min.", "Our DFT code, r²SCAN+U relaxation, 4 runs (18 atoms, spin-polarised): from 19 s (48 k-points, 6 steps) to 86 s (108 k-points, 12 steps) on 16 vCPUs (Intel Xeon), summing to 2.6 min.", "Our DFT code, r²SCAN+U single point with band energies, 3 runs (36 atoms, 90 k-points, spin-polarised): from 61 s (bands at 17 k-points) to 2.0 min (bands at 39 k-points) on 16 vCPUs (Intel Xeon), summing to 4.3 min."]}}